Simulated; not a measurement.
{"formula": "TiSbS4", "space_group": "C2/m", "property": "relaxed structure and formation energy", "method": {"name": "r²SCAN+rVV10", "program": "dft", "known_error": "On layered crystals in our tests, it missed measured formation enthalpies by 0.08 eV per atom and volumes by 1.9% on average. Its competing phases and elements may have used one too. Put on one zero, their energies agreed within 0.13 meV per atom in nine of ten, but about one magnetic run in fifty ended in another state."}, "notes": ["A learned potential took the relaxation's first steps, and DFT finished it. No distortion of lower symmetry was looked for, except any that an order of spins or orbitals brings, so the crystal may be unstable against one.", "The values with spin–orbit coupling rest on a further run, with no atom moved. All the others leave it out.", "The hull is built from a list of measured and predicted phases of these elements, in the same method. Most of those were relaxed by a learned potential and then loosely by DFT, which in a few left the potential's cell as it was.", "In our tests the cohesive energies of 22 transition metals missed by 0.4 eV per atom on average, and a compound carries its elements' errors in proportion.", "The states at the Fermi level are averaged over about 0.1 eV.", "A label such as S1 counts that element's sites, in the structure's order.", "Our list of phases has no other structure of this formula, so none was compared."], "structure": {"cell": {"a": 13.272, "b": 3.556, "c": 6.297, "beta": 118.79}, "sites": [["Ti", "2a", 0, 0, 0], ["Sb", "2d", 0, 0.5, 0.5], ["S", "4i", 0.1244, 0, 0.4383], ["S", "4i", 0.381, 0, 0.0369]], "relaxed_in": "r²SCAN+rVV10", "before_relaxation": {"source": "a calculated one from the Alexandria database", "space_group": "C2/m", "cell": {"a": 14.601, "b": 3.57, "c": 6.357, "beta": 115.36}, "sites": [["Ti", "2a", 0, 0, 0], ["Sb", "2d", 0, 0.5, 0.5], ["S", "4i", 0.1106, 0, 0.4191], ["S", "4i", 0.3946, 0, 0.0527]]}}, "values": {"formation_energy_eV_per_atom": -0.845, "energy_above_hull_meV_per_atom": 54, "cohesive_energy_eV_per_atom": 4.18, "band_gap_eV": 0.0, "states_at_fermi_level_per_eV_per_atom": 0.34, "unenhanced_sommerfeld_coefficient_mJ_per_K2_per_mol_of_atoms": 0.79, "density_g_per_cm3": 3.8, "volume_Å3_per_atom": 21.7, "magnetic_order": "none", "formation_energy_with_spin_orbit_eV_per_atom": -0.84, "band_gap_with_spin_orbit_eV": 0.0, "states_at_fermi_level_with_spin_orbit_per_eV_per_atom": 0.34, "dimensions_of_bonding": 2, "is_polar": false, "nearest_neighbours_Å": {"Ti–S": 2.44, "Sb–S": 2.56}, "neighbours": {"Ti": "6 S (2 at 2.44 and 4 at 2.46 Å) [TiS₆ octahedron]", "Sb": "6 S (2 at 2.56 and 4 at 2.58 Å) [SbS₆ octahedron, angles 85 to 95°]", "S1": "1 Ti at 2.44 Å and 2 Sb at 2.58 Å", "S2": "2 Ti at 2.46 Å and 1 Sb at 2.56 Å"}, "shortest_distances_of_other_pairs_Å": {"Ti–Ti": 3.56, "Sb–Sb": 3.56, "Ti–Sb": 3.62}, "lowest_mixture_of_other_formulas": [{"formula": "Sb2S3", "space_group": "Pnma", "share_of_atoms": 0.417, "formation_energy_eV_per_atom": -0.319, "structure_is_from": "the Materials Project"}, {"formula": "TiS3", "space_group": "P2_1/m", "share_of_atoms": 0.333, "formation_energy_eV_per_atom": -1.161, "structure_is_from": "the Materials Project"}, {"formula": "TiS2", "space_group": "P-3m1", "share_of_atoms": 0.25, "formation_energy_eV_per_atom": -1.515, "structure_is_from": "the Materials Project"}], "energy_above_that_mixture_meV_per_atom": 54}, "notes_on_the_results": {"notes": ["Through its 6 S, Ti shares edges with 2 Ti and 4 Sb. Through its 6 S, Sb shares edges with 4 Ti and 2 Sb.", "The strongest bonds, judged by their lengths, form layers, and the shortest contact between those is S–S at 3.52 Å.", "The formation energy is relative to ω-Ti (lower in r²SCAN+rVV10 than its usual form), rhombohedral Sb and orthorhombic S₈.", "No lower state came from starting with parallel or opposed spins."]}, "run_times": {"relaxation_and_ground_state": ["The learned potential PET-MAD, first guess at the structure, which DFT may not use (6 atoms): 15 s on 4 vCPUs (AMD EPYC).", "r²SCAN+rVV10 single point, 6 runs (6 atoms): from 7 s (240 k-points, light settings) to 16 s (240 k-points, spin-polarised, light settings) on 4 vCPUs (AMD EPYC), summing to 71 s.", "r²SCAN+rVV10 single point, 5 runs (12 atoms, spin-polarised, light settings): from 9 s (144 k-points) to 11 s (120 k-points) on 16 vCPUs (AMD EPYC), summing to 51 s.", "r²SCAN+rVV10 relaxation, 3 runs (6 atoms): from 7 s (288 k-points, 2 steps) to 31 s (768 k-points, 6 steps) on 16 vCPUs, summing to 51 s.", "r²SCAN+rVV10 single point with band energies (6 atoms, 384 k-points, bands at 465 k-points): 13 s on 16 vCPUs (AMD EPYC).", "r²SCAN+rVV10 single point with density of states (6 atoms, 135 k-points, 1,080-point k-mesh for the density of states): 9 s on 16 vCPUs (AMD EPYC).", "r²SCAN+rVV10+SOC single point with density of states (6 atoms, 135 k-points, 1,080-point k-mesh for the density of states): 22 s on 16 vCPUs (AMD EPYC).", "Together these used 45 vCPU-minutes."]}}